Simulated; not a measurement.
{"series": "XPS shifts: single H atoms in oxygen vacancies in amorphous In–Ga–Zn oxides with Ga:Zn = 2:1", "what_changes": "In's share of the cations, and the rate of cooling where the members' names differ in it", "about": "These values are gathered from the members' own records, and the series may have further members that aren't given here. A pair of members is compared in the methods that have both. The methods disagree on it if two put it in opposite orders, each by more than any stated margin, and it's otherwise too close to tell if one is within that margin. Signs are counted likewise. A percentage is null where the mean size is within the margin. Agreement between methods doesn't show that they're right.", "quantities": [{"quantity": "the mean over a film of the Ga 2p shift of a metal with a share of the trapped electrons at charge −1 (with two electrons trapped on metals), with the hole, in eV", "methods_and_checks": ["Plane-wave PAW DFT in VASP 6.6.1, with the potentials In_d, Ga_d_GW, Zn, O and H, at 450 eV, in a periodic amorphous cell of about 72 metal atoms, made self-consistent at the one k-point (¼, ¼, ¼). Each run begins with a rough one in PBEsol, which in a charged cell gives a BRMIX warning, as it starts from neutral atoms. Every run is a single point at a structure that r²SCAN relaxed in our DFT code, in a cell that a learned potential had quenched. A defect's structure is a minimum from a search about one site. It needn't be the lowest there, nor its charge the stable one. The cell has one defect for about 100 O, and a uniform background cancels any charge. Its O are matched to the perfect film's by the least movement, which also names any vacant site, and a distance from the defect is from the nearest of that site and its H. r²SCAN and LAK are meta-GGAs, and HSE06 is a screened hybrid. A shift is a core electron's binding energy, as XPS sees it, less its element's mean in the perfect cell. An initial-state shift has no hole, and is that of the depth of r²SCAN's 1s level, for the metals too. A shift with the hole comes from the cost in total energy of taking an electron from one atom's O 1s, In 3d, Ga 2p or Zn 2p shell and out of the cell, while the valence electrons relax, without spin, and the atoms and the other core electrons are held. That cost less the 1s level's depth is set against its mean over eight O, or two atoms of that metal, drawn at random from the perfect cell, and the difference is added to the initial-state shift. A defect's cell is aligned with the perfect one on the levels of the half of the atoms that lie furthest from the defect. The atoms described are any hydroxyl's O, the nearest metal to any H on metal and, where electrons are trapped, the nearby metal or pair of metals whose spheres gain most s electrons in r²SCAN. Beside an H, those must also match the metals that hold the electrons in our DFT code. If that leaves no O or no metal, the most changed one is added, which is that within 4 Å whose 1s level the defect moves most, up or down. In, Ga and Zn count as bonded to O within 2.65, 2.35 and 2.5 Å, and to H within 2.45, 2.2 and 2.25, and H to O within 1.3. An initial-state shift can have the wrong sign beside a defect: in our first 450 or so defects, r²SCAN's hole added 0.4 to 1.0 eV at a hydroxyl, and took 0.3 to 1.0 eV from a metal with trapped electrons, 0.2 ± 0.1 from a hydride's metal and 0.1 ± 0.2 from an O beside a vacancy. Beside a charged defect that was alone, with no free carriers, the shifts would be roughly 0.2 eV higher for each positive charge and lower for each negative one, which can be 100% of them, and that isn't added. The few drawn atoms leave the zero of the shifts with a hole unsure by about 0.04 eV, or 8% of a shift of 0.5 eV. In five defects' cells, a cutoff of 600 eV or four k-points moved r²SCAN's shifts by at most 0.01 eV, or 2% of their mean size. Between gases, such shifts were within about 5% of those of PySCF with all electrons, though each metal had only two or three gases. No larger cell was tried, and no second code has repeated a film. Against hydroxyls' measured O 1s shifts in eight crystalline hydroxides and oxyhydroxides, r²SCAN's were 14% (0.16 eV) off on average, mostly too small, which passes our bar of 25%. LAK's and HSE06's were 12% off. In amorphous InGaZnO₄, ZnGa₂O₄ and ZnAl₂O₄, seven separations of O 1s from a metal's line, less the same in that metal's own oxide, were 92% (0.23 eV) off in r²SCAN, which misses that bar, though the sources themselves scatter by 0.1 to 0.3 eV. The shifts of metal–metal bonds in GaSe and InSe had the right sign and were 33% too small, but are too few for a test. No shift at a vacancy or a hydride was checked. Sites with no such form, which can be most of them, give no value. Two sites that lead to one form count once, and a quantity is over those that have it in all its methods. The methods share their atoms, so they can agree on a difference that is only the sample's scatter."], "members": [{"member": "In:Ga:Zn = 0:2:1, cooled at 10 K/ps", "note": "Over 40 values, with a standard error of about 0.04. In 40, the form is of a sort that in HSE06 is almost never as stable as charge +1, except in Ga-rich films with no In. In 13, the form lies over another that a wider search found at its site. In 7, the form leaves a lasting rearrangement of the film. In 1, the form is shallow in r²SCAN, and may ionise in a larger cell.", "r²SCAN": -0.58, "LAK": -0.59, "HSE06": -0.63}, {"member": "In:Ga:Zn = 1:2:1, cooled at 10 K/ps", "note": "Over 21 values, with a standard error of about 0.04. In 21, the form is of a sort that in HSE06 is almost never as stable as charge +1, except in Ga-rich films with no In. In 9, the form lies over another that a wider search found at its site. In 5, the form is shallow in r²SCAN, and may ionise in a larger cell. In 1, the form relaxes to another structure in HSE06. In 4, the form leaves a lasting rearrangement of the film.", "r²SCAN": -0.65, "LAK": -0.69, "HSE06": -0.69}, {"member": "In:Ga:Zn = 3:2:1, cooled at 10 K/ps", "note": "Over 18 values, with a standard error of about 0.07. In 10, the form is shallow in r²SCAN, and may ionise in a larger cell. In 6, the form lies over another that a wider search found at its site. In 18, the form is of a sort that in HSE06 is almost never as stable as charge +1, except in Ga-rich films with no In. In 7, the form leaves a lasting rearrangement of the film.", "r²SCAN": -0.44, "LAK": -0.47, "HSE06": -0.48}], "agreement": {"margin": 0.1, "all methods": {"on_each_member's_sign": {"agree": 3, "disagree": 0}, "on_each_pair's_order": {"agree": 2, "disagree": 0, "too_close_to_tell": 1}}, "LAK against r²SCAN": {"on_each_member's_sign": {"agree": 3, "disagree": 0}, "on_each_pair's_order": {"agree": 2, "disagree": 0, "too_close_to_tell": 1}, "mean_difference": -0.0267, "mean_absolute_difference_as_percent_of_the_mean_size": 4.8, "mean_absolute_difference_in_changes_between_members_as_percent_of_their_mean_size": 14.3}, "HSE06 against r²SCAN": {"on_each_member's_sign": {"agree": 3, "disagree": 0}, "on_each_pair's_order": {"agree": 2, "disagree": 0, "too_close_to_tell": 1}, "mean_difference": -0.0433, "mean_absolute_difference_as_percent_of_the_mean_size": 7.8, "mean_absolute_difference_in_changes_between_members_as_percent_of_their_mean_size": 4.8}}}, {"quantity": "the mean over a film of the Ga 2p shift of the nearest metal to an H on metal at charge +1, with the hole, in eV", "methods_and_checks": ["Plane-wave PAW DFT in VASP 6.6.1, with the potentials In_d, Ga_d_GW, Zn, O and H, at 450 eV, in a periodic amorphous cell of about 72 metal atoms, made self-consistent at the one k-point (¼, ¼, ¼). Each run begins with a rough one in PBEsol, which in a charged cell gives a BRMIX warning, as it starts from neutral atoms. Every run is a single point at a structure that r²SCAN relaxed in our DFT code, in a cell that a learned potential had quenched. A defect's structure is a minimum from a search about one site. It needn't be the lowest there, nor its charge the stable one. The cell has one defect for about 100 O, and a uniform background cancels any charge. Its O are matched to the perfect film's by the least movement, which also names any vacant site, and a distance from the defect is from the nearest of that site and its H. r²SCAN and LAK are meta-GGAs, and HSE06 is a screened hybrid. A shift is a core electron's binding energy, as XPS sees it, less its element's mean in the perfect cell. An initial-state shift has no hole, and is that of the depth of r²SCAN's 1s level, for the metals too. A shift with the hole comes from the cost in total energy of taking an electron from one atom's O 1s, In 3d, Ga 2p or Zn 2p shell and out of the cell, while the valence electrons relax, without spin, and the atoms and the other core electrons are held. That cost less the 1s level's depth is set against its mean over eight O, or two atoms of that metal, drawn at random from the perfect cell, and the difference is added to the initial-state shift. A defect's cell is aligned with the perfect one on the levels of the half of the atoms that lie furthest from the defect. The atoms described are any hydroxyl's O, the nearest metal to any H on metal and, where electrons are trapped, the nearby metal or pair of metals whose spheres gain most s electrons in r²SCAN. Beside an H, those must also match the metals that hold the electrons in our DFT code. If that leaves no O or no metal, the most changed one is added, which is that within 4 Å whose 1s level the defect moves most, up or down. In, Ga and Zn count as bonded to O within 2.65, 2.35 and 2.5 Å, and to H within 2.45, 2.2 and 2.25, and H to O within 1.3. An initial-state shift can have the wrong sign beside a defect: in our first 450 or so defects, r²SCAN's hole added 0.4 to 1.0 eV at a hydroxyl, and took 0.3 to 1.0 eV from a metal with trapped electrons, 0.2 ± 0.1 from a hydride's metal and 0.1 ± 0.2 from an O beside a vacancy. Beside a charged defect that was alone, with no free carriers, the shifts would be roughly 0.2 eV higher for each positive charge and lower for each negative one, which can be 100% of them, and that isn't added. The few drawn atoms leave the zero of the shifts with a hole unsure by about 0.04 eV, or 8% of a shift of 0.5 eV. In five defects' cells, a cutoff of 600 eV or four k-points moved r²SCAN's shifts by at most 0.01 eV, or 2% of their mean size. Between gases, such shifts were within about 5% of those of PySCF with all electrons, though each metal had only two or three gases. No larger cell was tried, and no second code has repeated a film. Against hydroxyls' measured O 1s shifts in eight crystalline hydroxides and oxyhydroxides, r²SCAN's were 14% (0.16 eV) off on average, mostly too small, which passes our bar of 25%. LAK's and HSE06's were 12% off. In amorphous InGaZnO₄, ZnGa₂O₄ and ZnAl₂O₄, seven separations of O 1s from a metal's line, less the same in that metal's own oxide, were 92% (0.23 eV) off in r²SCAN, which misses that bar, though the sources themselves scatter by 0.1 to 0.3 eV. The shifts of metal–metal bonds in GaSe and InSe had the right sign and were 33% too small, but are too few for a test. No shift at a vacancy or a hydride was checked. Sites with no such form, which can be most of them, give no value. Two sites that lead to one form count once, and a quantity is over those that have it in all its methods. The methods share their atoms, so they can agree on a difference that is only the sample's scatter."], "members": [{"member": "In:Ga:Zn = 0:2:1, cooled at 10 K/ps", "note": "Over 23 values, with a standard error of about 0.07. In 5, the form leaves a lasting rearrangement of the film. In 1, the form lies over another that a wider search found at its site.", "r²SCAN": 0.06, "LAK": 0.07, "HSE06": 0.05}, {"member": "In:Ga:Zn = 1:2:1, cooled at 10 K/ps", "note": "Over 18 values, with a standard error of about 0.05. In 4, the form leaves a lasting rearrangement of the film.", "r²SCAN": 0.07, "LAK": 0.07, "HSE06": 0.06}, {"member": "In:Ga:Zn = 3:2:1, cooled at 10 K/ps", "note": "Over 13 values, with a standard error of about 0.08. In 3, the form leaves a lasting rearrangement of the film. In 2, the form lies over another that a wider search found at its site.", "r²SCAN": 0.11, "LAK": 0.13, "HSE06": 0.11}], "agreement": {"margin": 0.12, "all methods": {"on_each_member's_sign": {"agree": 0, "disagree": 0, "too_close_to_tell": 3}, "on_each_pair's_order": {"agree": 0, "disagree": 0, "too_close_to_tell": 3}}, "LAK against r²SCAN": {"on_each_member's_sign": {"agree": 0, "disagree": 0, "too_close_to_tell": 3}, "on_each_pair's_order": {"agree": 0, "disagree": 0, "too_close_to_tell": 3}, "mean_difference": 0.01, "mean_absolute_difference_as_percent_of_the_mean_size": null, "mean_absolute_difference_in_changes_between_members_as_percent_of_their_mean_size": null}, "HSE06 against r²SCAN": {"on_each_member's_sign": {"agree": 0, "disagree": 0, "too_close_to_tell": 3}, "on_each_pair's_order": {"agree": 0, "disagree": 0, "too_close_to_tell": 3}, "mean_difference": -0.00667, "mean_absolute_difference_as_percent_of_the_mean_size": null, "mean_absolute_difference_in_changes_between_members_as_percent_of_their_mean_size": null}}}, {"quantity": "the mean over a film of the Ga 2p shift of the nearest metal to an H on metal at charge −1 (with two electrons trapped on metals), with the hole, in eV", "methods_and_checks": ["Plane-wave PAW DFT in VASP 6.6.1, with the potentials In_d, Ga_d_GW, Zn, O and H, at 450 eV, in a periodic amorphous cell of about 72 metal atoms, made self-consistent at the one k-point (¼, ¼, ¼). Each run begins with a rough one in PBEsol, which in a charged cell gives a BRMIX warning, as it starts from neutral atoms. Every run is a single point at a structure that r²SCAN relaxed in our DFT code, in a cell that a learned potential had quenched. A defect's structure is a minimum from a search about one site. It needn't be the lowest there, nor its charge the stable one. The cell has one defect for about 100 O, and a uniform background cancels any charge. Its O are matched to the perfect film's by the least movement, which also names any vacant site, and a distance from the defect is from the nearest of that site and its H. r²SCAN and LAK are meta-GGAs, and HSE06 is a screened hybrid. A shift is a core electron's binding energy, as XPS sees it, less its element's mean in the perfect cell. An initial-state shift has no hole, and is that of the depth of r²SCAN's 1s level, for the metals too. A shift with the hole comes from the cost in total energy of taking an electron from one atom's O 1s, In 3d, Ga 2p or Zn 2p shell and out of the cell, while the valence electrons relax, without spin, and the atoms and the other core electrons are held. That cost less the 1s level's depth is set against its mean over eight O, or two atoms of that metal, drawn at random from the perfect cell, and the difference is added to the initial-state shift. A defect's cell is aligned with the perfect one on the levels of the half of the atoms that lie furthest from the defect. The atoms described are any hydroxyl's O, the nearest metal to any H on metal and, where electrons are trapped, the nearby metal or pair of metals whose spheres gain most s electrons in r²SCAN. Beside an H, those must also match the metals that hold the electrons in our DFT code. If that leaves no O or no metal, the most changed one is added, which is that within 4 Å whose 1s level the defect moves most, up or down. In, Ga and Zn count as bonded to O within 2.65, 2.35 and 2.5 Å, and to H within 2.45, 2.2 and 2.25, and H to O within 1.3. An initial-state shift can have the wrong sign beside a defect: in our first 450 or so defects, r²SCAN's hole added 0.4 to 1.0 eV at a hydroxyl, and took 0.3 to 1.0 eV from a metal with trapped electrons, 0.2 ± 0.1 from a hydride's metal and 0.1 ± 0.2 from an O beside a vacancy. Beside a charged defect that was alone, with no free carriers, the shifts would be roughly 0.2 eV higher for each positive charge and lower for each negative one, which can be 100% of them, and that isn't added. The few drawn atoms leave the zero of the shifts with a hole unsure by about 0.04 eV, or 8% of a shift of 0.5 eV. In five defects' cells, a cutoff of 600 eV or four k-points moved r²SCAN's shifts by at most 0.01 eV, or 2% of their mean size. Between gases, such shifts were within about 5% of those of PySCF with all electrons, though each metal had only two or three gases. No larger cell was tried, and no second code has repeated a film. Against hydroxyls' measured O 1s shifts in eight crystalline hydroxides and oxyhydroxides, r²SCAN's were 14% (0.16 eV) off on average, mostly too small, which passes our bar of 25%. LAK's and HSE06's were 12% off. In amorphous InGaZnO₄, ZnGa₂O₄ and ZnAl₂O₄, seven separations of O 1s from a metal's line, less the same in that metal's own oxide, were 92% (0.23 eV) off in r²SCAN, which misses that bar, though the sources themselves scatter by 0.1 to 0.3 eV. The shifts of metal–metal bonds in GaSe and InSe had the right sign and were 33% too small, but are too few for a test. No shift at a vacancy or a hydride was checked. Sites with no such form, which can be most of them, give no value. Two sites that lead to one form count once, and a quantity is over those that have it in all its methods. The methods share their atoms, so they can agree on a difference that is only the sample's scatter."], "members": [{"member": "In:Ga:Zn = 0:2:1, cooled at 10 K/ps", "note": "Over 20 values, with a standard error of about 0.08. In 20, the form is of a sort that in HSE06 is almost never as stable as charge +1, except in Ga-rich films with no In. In 5, the form lies over another that a wider search found at its site. In 1, the form is shallow in r²SCAN, and may ionise in a larger cell. In 3, the form leaves a lasting rearrangement of the film.", "r²SCAN": -0.21, "LAK": -0.19, "HSE06": -0.23}, {"member": "In:Ga:Zn = 1:2:1, cooled at 10 K/ps", "note": "Over 15 values, with a standard error of about 0.07. In 15, the form is of a sort that in HSE06 is almost never as stable as charge +1, except in Ga-rich films with no In. In 6, the form leaves a lasting rearrangement of the film. In 7, the form lies over another that a wider search found at its site. In 5, the form is shallow in r²SCAN, and may ionise in a larger cell. In 1, the form relaxes to another structure in HSE06.", "r²SCAN": -0.24, "LAK": -0.24, "HSE06": -0.27}, {"member": "In:Ga:Zn = 3:2:1, cooled at 10 K/ps", "note": "Over 15 values, with a standard error of about 0.09. In 11, the form is shallow in r²SCAN, and may ionise in a larger cell. In 7, the form lies over another that a wider search found at its site. In 15, the form is of a sort that in HSE06 is almost never as stable as charge +1, except in Ga-rich films with no In. In 4, the form leaves a lasting rearrangement of the film.", "r²SCAN": -0.06, "LAK": -0.06, "HSE06": -0.07}], "agreement": {"margin": 0.12, "all methods": {"on_each_member's_sign": {"agree": 2, "disagree": 0, "too_close_to_tell": 1}, "on_each_pair's_order": {"agree": 2, "disagree": 0, "too_close_to_tell": 1}}, "LAK against r²SCAN": {"on_each_member's_sign": {"agree": 2, "disagree": 0, "too_close_to_tell": 1}, "on_each_pair's_order": {"agree": 2, "disagree": 0, "too_close_to_tell": 1}, "mean_difference": 0.00667, "mean_absolute_difference_as_percent_of_the_mean_size": 3.9, "mean_absolute_difference_in_changes_between_members_as_percent_of_their_mean_size": null}, "HSE06 against r²SCAN": {"on_each_member's_sign": {"agree": 2, "disagree": 0, "too_close_to_tell": 1}, "on_each_pair's_order": {"agree": 2, "disagree": 0, "too_close_to_tell": 1}, "mean_difference": -0.02, "mean_absolute_difference_as_percent_of_the_mean_size": 11.8, "mean_absolute_difference_in_changes_between_members_as_percent_of_their_mean_size": null}}}, {"quantity": "the mean over a film of the O 1s shift of the most changed O within 4 Å at charge +1, with the hole, in eV", "methods_and_checks": ["Plane-wave PAW DFT in VASP 6.6.1, with the potentials In_d, Ga_d_GW, Zn, O and H, at 450 eV, in a periodic amorphous cell of about 72 metal atoms, made self-consistent at the one k-point (¼, ¼, ¼). Each run begins with a rough one in PBEsol, which in a charged cell gives a BRMIX warning, as it starts from neutral atoms. Every run is a single point at a structure that r²SCAN relaxed in our DFT code, in a cell that a learned potential had quenched. A defect's structure is a minimum from a search about one site. It needn't be the lowest there, nor its charge the stable one. The cell has one defect for about 100 O, and a uniform background cancels any charge. Its O are matched to the perfect film's by the least movement, which also names any vacant site, and a distance from the defect is from the nearest of that site and its H. r²SCAN and LAK are meta-GGAs, and HSE06 is a screened hybrid. A shift is a core electron's binding energy, as XPS sees it, less its element's mean in the perfect cell. An initial-state shift has no hole, and is that of the depth of r²SCAN's 1s level, for the metals too. A shift with the hole comes from the cost in total energy of taking an electron from one atom's O 1s, In 3d, Ga 2p or Zn 2p shell and out of the cell, while the valence electrons relax, without spin, and the atoms and the other core electrons are held. That cost less the 1s level's depth is set against its mean over eight O, or two atoms of that metal, drawn at random from the perfect cell, and the difference is added to the initial-state shift. A defect's cell is aligned with the perfect one on the levels of the half of the atoms that lie furthest from the defect. The atoms described are any hydroxyl's O, the nearest metal to any H on metal and, where electrons are trapped, the nearby metal or pair of metals whose spheres gain most s electrons in r²SCAN. Beside an H, those must also match the metals that hold the electrons in our DFT code. If that leaves no O or no metal, the most changed one is added, which is that within 4 Å whose 1s level the defect moves most, up or down. In, Ga and Zn count as bonded to O within 2.65, 2.35 and 2.5 Å, and to H within 2.45, 2.2 and 2.25, and H to O within 1.3. An initial-state shift can have the wrong sign beside a defect: in our first 450 or so defects, r²SCAN's hole added 0.4 to 1.0 eV at a hydroxyl, and took 0.3 to 1.0 eV from a metal with trapped electrons, 0.2 ± 0.1 from a hydride's metal and 0.1 ± 0.2 from an O beside a vacancy. Beside a charged defect that was alone, with no free carriers, the shifts would be roughly 0.2 eV higher for each positive charge and lower for each negative one, which can be 100% of them, and that isn't added. The few drawn atoms leave the zero of the shifts with a hole unsure by about 0.04 eV, or 8% of a shift of 0.5 eV. In five defects' cells, a cutoff of 600 eV or four k-points moved r²SCAN's shifts by at most 0.01 eV, or 2% of their mean size. Between gases, such shifts were within about 5% of those of PySCF with all electrons, though each metal had only two or three gases. No larger cell was tried, and no second code has repeated a film. Against hydroxyls' measured O 1s shifts in eight crystalline hydroxides and oxyhydroxides, r²SCAN's were 14% (0.16 eV) off on average, mostly too small, which passes our bar of 25%. LAK's and HSE06's were 12% off. In amorphous InGaZnO₄, ZnGa₂O₄ and ZnAl₂O₄, seven separations of O 1s from a metal's line, less the same in that metal's own oxide, were 92% (0.23 eV) off in r²SCAN, which misses that bar, though the sources themselves scatter by 0.1 to 0.3 eV. The shifts of metal–metal bonds in GaSe and InSe had the right sign and were 33% too small, but are too few for a test. No shift at a vacancy or a hydride was checked. Sites with no such form, which can be most of them, give no value. Two sites that lead to one form count once, and a quantity is over those that have it in all its methods. The methods share their atoms, so they can agree on a difference that is only the sample's scatter."], "members": [{"member": "In:Ga:Zn = 0:2:1, cooled at 10 K/ps", "note": "Over 25 values, with a standard error of about 0.11. In 5, the form leaves a lasting rearrangement of the film. In 1, the form lies over another that a wider search found at its site.", "r²SCAN": 0.23, "LAK": 0.23, "HSE06": 0.23}, {"member": "In:Ga:Zn = 1:2:1, cooled at 10 K/ps", "note": "Over 24 values, with a standard error of about 0.10. In 7, the form leaves a lasting rearrangement of the film. In 2, the form lies over another that a wider search found at its site.", "r²SCAN": 0.24, "LAK": 0.25, "HSE06": 0.26}, {"member": "In:Ga:Zn = 3:2:1, cooled at 10 K/ps", "note": "Over 25 values, with a standard error of about 0.11. In 5, the form leaves a lasting rearrangement of the film. In 2, the form lies over another that a wider search found at its site.", "r²SCAN": 0.46, "LAK": 0.47, "HSE06": 0.48}], "agreement": {"margin": 0.16, "all methods": {"on_each_member's_sign": {"agree": 3, "disagree": 0}, "on_each_pair's_order": {"agree": 2, "disagree": 0, "too_close_to_tell": 1}}, "LAK against r²SCAN": {"on_each_member's_sign": {"agree": 3, "disagree": 0}, "on_each_pair's_order": {"agree": 2, "disagree": 0, "too_close_to_tell": 1}, "mean_difference": 0.00667, "mean_absolute_difference_as_percent_of_the_mean_size": 2.2, "mean_absolute_difference_in_changes_between_members_as_percent_of_their_mean_size": null}, "HSE06 against r²SCAN": {"on_each_member's_sign": {"agree": 3, "disagree": 0}, "on_each_pair's_order": {"agree": 2, "disagree": 0, "too_close_to_tell": 1}, "mean_difference": 0.0133, "mean_absolute_difference_as_percent_of_the_mean_size": 4.3, "mean_absolute_difference_in_changes_between_members_as_percent_of_their_mean_size": null}}}, {"quantity": "the mean over a film of the O 1s shift of the most changed O within 4 Å at charge −1 (with two electrons trapped on metals), with the hole, in eV", "methods_and_checks": ["Plane-wave PAW DFT in VASP 6.6.1, with the potentials In_d, Ga_d_GW, Zn, O and H, at 450 eV, in a periodic amorphous cell of about 72 metal atoms, made self-consistent at the one k-point (¼, ¼, ¼). Each run begins with a rough one in PBEsol, which in a charged cell gives a BRMIX warning, as it starts from neutral atoms. Every run is a single point at a structure that r²SCAN relaxed in our DFT code, in a cell that a learned potential had quenched. A defect's structure is a minimum from a search about one site. It needn't be the lowest there, nor its charge the stable one. The cell has one defect for about 100 O, and a uniform background cancels any charge. Its O are matched to the perfect film's by the least movement, which also names any vacant site, and a distance from the defect is from the nearest of that site and its H. r²SCAN and LAK are meta-GGAs, and HSE06 is a screened hybrid. A shift is a core electron's binding energy, as XPS sees it, less its element's mean in the perfect cell. An initial-state shift has no hole, and is that of the depth of r²SCAN's 1s level, for the metals too. A shift with the hole comes from the cost in total energy of taking an electron from one atom's O 1s, In 3d, Ga 2p or Zn 2p shell and out of the cell, while the valence electrons relax, without spin, and the atoms and the other core electrons are held. That cost less the 1s level's depth is set against its mean over eight O, or two atoms of that metal, drawn at random from the perfect cell, and the difference is added to the initial-state shift. A defect's cell is aligned with the perfect one on the levels of the half of the atoms that lie furthest from the defect. The atoms described are any hydroxyl's O, the nearest metal to any H on metal and, where electrons are trapped, the nearby metal or pair of metals whose spheres gain most s electrons in r²SCAN. Beside an H, those must also match the metals that hold the electrons in our DFT code. If that leaves no O or no metal, the most changed one is added, which is that within 4 Å whose 1s level the defect moves most, up or down. In, Ga and Zn count as bonded to O within 2.65, 2.35 and 2.5 Å, and to H within 2.45, 2.2 and 2.25, and H to O within 1.3. An initial-state shift can have the wrong sign beside a defect: in our first 450 or so defects, r²SCAN's hole added 0.4 to 1.0 eV at a hydroxyl, and took 0.3 to 1.0 eV from a metal with trapped electrons, 0.2 ± 0.1 from a hydride's metal and 0.1 ± 0.2 from an O beside a vacancy. Beside a charged defect that was alone, with no free carriers, the shifts would be roughly 0.2 eV higher for each positive charge and lower for each negative one, which can be 100% of them, and that isn't added. The few drawn atoms leave the zero of the shifts with a hole unsure by about 0.04 eV, or 8% of a shift of 0.5 eV. In five defects' cells, a cutoff of 600 eV or four k-points moved r²SCAN's shifts by at most 0.01 eV, or 2% of their mean size. Between gases, such shifts were within about 5% of those of PySCF with all electrons, though each metal had only two or three gases. No larger cell was tried, and no second code has repeated a film. Against hydroxyls' measured O 1s shifts in eight crystalline hydroxides and oxyhydroxides, r²SCAN's were 14% (0.16 eV) off on average, mostly too small, which passes our bar of 25%. LAK's and HSE06's were 12% off. In amorphous InGaZnO₄, ZnGa₂O₄ and ZnAl₂O₄, seven separations of O 1s from a metal's line, less the same in that metal's own oxide, were 92% (0.23 eV) off in r²SCAN, which misses that bar, though the sources themselves scatter by 0.1 to 0.3 eV. The shifts of metal–metal bonds in GaSe and InSe had the right sign and were 33% too small, but are too few for a test. No shift at a vacancy or a hydride was checked. Sites with no such form, which can be most of them, give no value. Two sites that lead to one form count once, and a quantity is over those that have it in all its methods. The methods share their atoms, so they can agree on a difference that is only the sample's scatter."], "members": [{"member": "In:Ga:Zn = 0:2:1, cooled at 10 K/ps", "note": "Over 26 values, with a standard error of about 0.08. In 26, the form is of a sort that in HSE06 is almost never as stable as charge +1, except in Ga-rich films with no In. In 9, the form lies over another that a wider search found at its site. In 5, the form leaves a lasting rearrangement of the film. In 1, the form is shallow in r²SCAN, and may ionise in a larger cell.", "r²SCAN": -0.45, "LAK": -0.46, "HSE06": -0.47}, {"member": "In:Ga:Zn = 1:2:1, cooled at 10 K/ps", "note": "Over 28 values, with a standard error of about 0.08. In 28, the form is of a sort that in HSE06 is almost never as stable as charge +1, except in Ga-rich films with no In. In 7, the form leaves a lasting rearrangement of the film. In 13, the form lies over another that a wider search found at its site. In 9, the form is shallow in r²SCAN, and may ionise in a larger cell. In 1, the form relaxes to another structure in HSE06.", "r²SCAN": -0.37, "LAK": -0.39, "HSE06": -0.4}, {"member": "In:Ga:Zn = 3:2:1, cooled at 10 K/ps", "note": "Over 32 values, with a standard error of about 0.09. In 22, the form is shallow in r²SCAN, and may ionise in a larger cell. In 14, the form lies over another that a wider search found at its site. In 32, the form is of a sort that in HSE06 is almost never as stable as charge +1, except in Ga-rich films with no In. In 9, the form leaves a lasting rearrangement of the film.", "r²SCAN": -0.31, "LAK": -0.33, "HSE06": -0.33}], "agreement": {"margin": 0.12, "all methods": {"on_each_member's_sign": {"agree": 3, "disagree": 0}, "on_each_pair's_order": {"agree": 1, "disagree": 0, "too_close_to_tell": 2}}, "LAK against r²SCAN": {"on_each_member's_sign": {"agree": 3, "disagree": 0}, "on_each_pair's_order": {"agree": 1, "disagree": 0, "too_close_to_tell": 2}, "mean_difference": -0.0167, "mean_absolute_difference_as_percent_of_the_mean_size": 4.4, "mean_absolute_difference_in_changes_between_members_as_percent_of_their_mean_size": null}, "HSE06 against r²SCAN": {"on_each_member's_sign": {"agree": 3, "disagree": 0}, "on_each_pair's_order": {"agree": 1, "disagree": 0, "too_close_to_tell": 2}, "mean_difference": -0.0233, "mean_absolute_difference_as_percent_of_the_mean_size": 6.2, "mean_absolute_difference_in_changes_between_members_as_percent_of_their_mean_size": null}}}, {"quantity": "the mean over a film of the Zn 2p shift of a metal with a share of the trapped electrons at charge −1 (with two electrons trapped on metals), with the hole, in eV", "methods_and_checks": ["Plane-wave PAW DFT in VASP 6.6.1, with the potentials In_d, Ga_d_GW, Zn, O and H, at 450 eV, in a periodic amorphous cell of about 72 metal atoms, made self-consistent at the one k-point (¼, ¼, ¼). Each run begins with a rough one in PBEsol, which in a charged cell gives a BRMIX warning, as it starts from neutral atoms. Every run is a single point at a structure that r²SCAN relaxed in our DFT code, in a cell that a learned potential had quenched. A defect's structure is a minimum from a search about one site. It needn't be the lowest there, nor its charge the stable one. The cell has one defect for about 100 O, and a uniform background cancels any charge. Its O are matched to the perfect film's by the least movement, which also names any vacant site, and a distance from the defect is from the nearest of that site and its H. r²SCAN and LAK are meta-GGAs, and HSE06 is a screened hybrid. A shift is a core electron's binding energy, as XPS sees it, less its element's mean in the perfect cell. An initial-state shift has no hole, and is that of the depth of r²SCAN's 1s level, for the metals too. A shift with the hole comes from the cost in total energy of taking an electron from one atom's O 1s, In 3d, Ga 2p or Zn 2p shell and out of the cell, while the valence electrons relax, without spin, and the atoms and the other core electrons are held. That cost less the 1s level's depth is set against its mean over eight O, or two atoms of that metal, drawn at random from the perfect cell, and the difference is added to the initial-state shift. A defect's cell is aligned with the perfect one on the levels of the half of the atoms that lie furthest from the defect. The atoms described are any hydroxyl's O, the nearest metal to any H on metal and, where electrons are trapped, the nearby metal or pair of metals whose spheres gain most s electrons in r²SCAN. Beside an H, those must also match the metals that hold the electrons in our DFT code. If that leaves no O or no metal, the most changed one is added, which is that within 4 Å whose 1s level the defect moves most, up or down. In, Ga and Zn count as bonded to O within 2.65, 2.35 and 2.5 Å, and to H within 2.45, 2.2 and 2.25, and H to O within 1.3. An initial-state shift can have the wrong sign beside a defect: in our first 450 or so defects, r²SCAN's hole added 0.4 to 1.0 eV at a hydroxyl, and took 0.3 to 1.0 eV from a metal with trapped electrons, 0.2 ± 0.1 from a hydride's metal and 0.1 ± 0.2 from an O beside a vacancy. Beside a charged defect that was alone, with no free carriers, the shifts would be roughly 0.2 eV higher for each positive charge and lower for each negative one, which can be 100% of them, and that isn't added. The few drawn atoms leave the zero of the shifts with a hole unsure by about 0.04 eV, or 8% of a shift of 0.5 eV. In five defects' cells, a cutoff of 600 eV or four k-points moved r²SCAN's shifts by at most 0.01 eV, or 2% of their mean size. Between gases, such shifts were within about 5% of those of PySCF with all electrons, though each metal had only two or three gases. No larger cell was tried, and no second code has repeated a film. Against hydroxyls' measured O 1s shifts in eight crystalline hydroxides and oxyhydroxides, r²SCAN's were 14% (0.16 eV) off on average, mostly too small, which passes our bar of 25%. LAK's and HSE06's were 12% off. In amorphous InGaZnO₄, ZnGa₂O₄ and ZnAl₂O₄, seven separations of O 1s from a metal's line, less the same in that metal's own oxide, were 92% (0.23 eV) off in r²SCAN, which misses that bar, though the sources themselves scatter by 0.1 to 0.3 eV. The shifts of metal–metal bonds in GaSe and InSe had the right sign and were 33% too small, but are too few for a test. No shift at a vacancy or a hydride was checked. Sites with no such form, which can be most of them, give no value. Two sites that lead to one form count once, and a quantity is over those that have it in all its methods. The methods share their atoms, so they can agree on a difference that is only the sample's scatter."], "members": [{"member": "In:Ga:Zn = 0:2:1, cooled at 10 K/ps", "note": "Over 11 values, with a standard error of about 0.10. In 5, the form lies over another that a wider search found at its site. In 11, the form is of a sort that in HSE06 is almost never as stable as charge +1, except in Ga-rich films with no In. In 3, the form leaves a lasting rearrangement of the film. In 1, the form is shallow in r²SCAN, and may ionise in a larger cell.", "r²SCAN": -0.1, "LAK": -0.12, "HSE06": -0.16}, {"member": "In:Ga:Zn = 1:2:1, cooled at 10 K/ps", "note": "Over 7 values, with a standard error of about 0.08. In 7, the form is of a sort that in HSE06 is almost never as stable as charge +1, except in Ga-rich films with no In. In 3, the form is shallow in r²SCAN, and may ionise in a larger cell. In 3, the form lies over another that a wider search found at its site.", "r²SCAN": -0.21, "LAK": -0.26, "HSE06": -0.27}], "agreement": {"margin": 0.14, "all methods": {"on_each_member's_sign": {"agree": 1, "disagree": 0, "too_close_to_tell": 1}, "on_each_pair's_order": {"agree": 0, "disagree": 0, "too_close_to_tell": 1}}, "LAK against r²SCAN": {"on_each_member's_sign": {"agree": 1, "disagree": 0, "too_close_to_tell": 1}, "on_each_pair's_order": {"agree": 0, "disagree": 0, "too_close_to_tell": 1}, "mean_difference": -0.035, "mean_absolute_difference_as_percent_of_the_mean_size": 22.6, "mean_absolute_difference_in_changes_between_members_as_percent_of_their_mean_size": null}, "HSE06 against r²SCAN": {"on_each_member's_sign": {"agree": 1, "disagree": 0, "too_close_to_tell": 1}, "on_each_pair's_order": {"agree": 0, "disagree": 0, "too_close_to_tell": 1}, "mean_difference": -0.06, "mean_absolute_difference_as_percent_of_the_mean_size": 38.7, "mean_absolute_difference_in_changes_between_members_as_percent_of_their_mean_size": null}}}, {"quantity": "the mean over a film of the change from the perfect film in the mean initial-state shift of the O within 4 Å of the defect at charge +1, in eV", "methods_and_checks": ["Plane-wave PAW DFT in VASP 6.6.1, with the potentials In_d, Ga_d_GW, Zn, O and H, at 450 eV, in a periodic amorphous cell of about 72 metal atoms, made self-consistent at the one k-point (¼, ¼, ¼). Each run begins with a rough one in PBEsol, which in a charged cell gives a BRMIX warning, as it starts from neutral atoms. Every run is a single point at a structure that r²SCAN relaxed in our DFT code, in a cell that a learned potential had quenched. A defect's structure is a minimum from a search about one site. It needn't be the lowest there, nor its charge the stable one. The cell has one defect for about 100 O, and a uniform background cancels any charge. Its O are matched to the perfect film's by the least movement, which also names any vacant site, and a distance from the defect is from the nearest of that site and its H. r²SCAN and LAK are meta-GGAs, and HSE06 is a screened hybrid. A shift is a core electron's binding energy, as XPS sees it, less its element's mean in the perfect cell. An initial-state shift has no hole, and is that of the depth of r²SCAN's 1s level, for the metals too. A shift with the hole comes from the cost in total energy of taking an electron from one atom's O 1s, In 3d, Ga 2p or Zn 2p shell and out of the cell, while the valence electrons relax, without spin, and the atoms and the other core electrons are held. That cost less the 1s level's depth is set against its mean over eight O, or two atoms of that metal, drawn at random from the perfect cell, and the difference is added to the initial-state shift. A defect's cell is aligned with the perfect one on the levels of the half of the atoms that lie furthest from the defect. The atoms described are any hydroxyl's O, the nearest metal to any H on metal and, where electrons are trapped, the nearby metal or pair of metals whose spheres gain most s electrons in r²SCAN. Beside an H, those must also match the metals that hold the electrons in our DFT code. If that leaves no O or no metal, the most changed one is added, which is that within 4 Å whose 1s level the defect moves most, up or down. In, Ga and Zn count as bonded to O within 2.65, 2.35 and 2.5 Å, and to H within 2.45, 2.2 and 2.25, and H to O within 1.3. An initial-state shift can have the wrong sign beside a defect: in our first 450 or so defects, r²SCAN's hole added 0.4 to 1.0 eV at a hydroxyl, and took 0.3 to 1.0 eV from a metal with trapped electrons, 0.2 ± 0.1 from a hydride's metal and 0.1 ± 0.2 from an O beside a vacancy. Beside a charged defect that was alone, with no free carriers, the shifts would be roughly 0.2 eV higher for each positive charge and lower for each negative one, which can be 100% of them, and that isn't added. The few drawn atoms leave the zero of the shifts with a hole unsure by about 0.04 eV, or 8% of a shift of 0.5 eV. In five defects' cells, a cutoff of 600 eV or four k-points moved r²SCAN's shifts by at most 0.01 eV, or 2% of their mean size. Between gases, such shifts were within about 5% of those of PySCF with all electrons, though each metal had only two or three gases. No larger cell was tried, and no second code has repeated a film. Against hydroxyls' measured O 1s shifts in eight crystalline hydroxides and oxyhydroxides, r²SCAN's were 14% (0.16 eV) off on average, mostly too small, which passes our bar of 25%. LAK's and HSE06's were 12% off. In amorphous InGaZnO₄, ZnGa₂O₄ and ZnAl₂O₄, seven separations of O 1s from a metal's line, less the same in that metal's own oxide, were 92% (0.23 eV) off in r²SCAN, which misses that bar, though the sources themselves scatter by 0.1 to 0.3 eV. The shifts of metal–metal bonds in GaSe and InSe had the right sign and were 33% too small, but are too few for a test. No shift at a vacancy or a hydride was checked. Sites with no such form, which can be most of them, give no value. Two sites that lead to one form count once, and a quantity is over those that have it in all its methods. The methods share their atoms, so they can agree on a difference that is only the sample's scatter."], "members": [{"member": "In:Ga:Zn = 0:2:1, cooled at 10 K/ps", "note": "Over 25 values, with a standard error of about 0.03. In 5, the form leaves a lasting rearrangement of the film. In 1, the form lies over another that a wider search found at its site.", "r²SCAN": 0.08}, {"member": "In:Ga:Zn = 1:2:1, cooled at 10 K/ps", "note": "Over 24 values, with a standard error of about 0.02. In 7, the form leaves a lasting rearrangement of the film. In 2, the form lies over another that a wider search found at its site.", "r²SCAN": 0.1}, {"member": "In:Ga:Zn = 3:2:1, cooled at 10 K/ps", "note": "Over 25 values, with a standard error of about 0.02. In 5, the form leaves a lasting rearrangement of the film. In 2, the form lies over another that a wider search found at its site.", "r²SCAN": 0.11}]}, {"quantity": "the mean over a film of the change from the perfect film in the mean initial-state shift of the O within 4 Å of the defect at charge −1 (with two electrons trapped on metals), in eV", "methods_and_checks": ["Plane-wave PAW DFT in VASP 6.6.1, with the potentials In_d, Ga_d_GW, Zn, O and H, at 450 eV, in a periodic amorphous cell of about 72 metal atoms, made self-consistent at the one k-point (¼, ¼, ¼). Each run begins with a rough one in PBEsol, which in a charged cell gives a BRMIX warning, as it starts from neutral atoms. Every run is a single point at a structure that r²SCAN relaxed in our DFT code, in a cell that a learned potential had quenched. A defect's structure is a minimum from a search about one site. It needn't be the lowest there, nor its charge the stable one. The cell has one defect for about 100 O, and a uniform background cancels any charge. Its O are matched to the perfect film's by the least movement, which also names any vacant site, and a distance from the defect is from the nearest of that site and its H. r²SCAN and LAK are meta-GGAs, and HSE06 is a screened hybrid. A shift is a core electron's binding energy, as XPS sees it, less its element's mean in the perfect cell. An initial-state shift has no hole, and is that of the depth of r²SCAN's 1s level, for the metals too. A shift with the hole comes from the cost in total energy of taking an electron from one atom's O 1s, In 3d, Ga 2p or Zn 2p shell and out of the cell, while the valence electrons relax, without spin, and the atoms and the other core electrons are held. That cost less the 1s level's depth is set against its mean over eight O, or two atoms of that metal, drawn at random from the perfect cell, and the difference is added to the initial-state shift. A defect's cell is aligned with the perfect one on the levels of the half of the atoms that lie furthest from the defect. The atoms described are any hydroxyl's O, the nearest metal to any H on metal and, where electrons are trapped, the nearby metal or pair of metals whose spheres gain most s electrons in r²SCAN. Beside an H, those must also match the metals that hold the electrons in our DFT code. If that leaves no O or no metal, the most changed one is added, which is that within 4 Å whose 1s level the defect moves most, up or down. In, Ga and Zn count as bonded to O within 2.65, 2.35 and 2.5 Å, and to H within 2.45, 2.2 and 2.25, and H to O within 1.3. An initial-state shift can have the wrong sign beside a defect: in our first 450 or so defects, r²SCAN's hole added 0.4 to 1.0 eV at a hydroxyl, and took 0.3 to 1.0 eV from a metal with trapped electrons, 0.2 ± 0.1 from a hydride's metal and 0.1 ± 0.2 from an O beside a vacancy. Beside a charged defect that was alone, with no free carriers, the shifts would be roughly 0.2 eV higher for each positive charge and lower for each negative one, which can be 100% of them, and that isn't added. The few drawn atoms leave the zero of the shifts with a hole unsure by about 0.04 eV, or 8% of a shift of 0.5 eV. In five defects' cells, a cutoff of 600 eV or four k-points moved r²SCAN's shifts by at most 0.01 eV, or 2% of their mean size. Between gases, such shifts were within about 5% of those of PySCF with all electrons, though each metal had only two or three gases. No larger cell was tried, and no second code has repeated a film. Against hydroxyls' measured O 1s shifts in eight crystalline hydroxides and oxyhydroxides, r²SCAN's were 14% (0.16 eV) off on average, mostly too small, which passes our bar of 25%. LAK's and HSE06's were 12% off. In amorphous InGaZnO₄, ZnGa₂O₄ and ZnAl₂O₄, seven separations of O 1s from a metal's line, less the same in that metal's own oxide, were 92% (0.23 eV) off in r²SCAN, which misses that bar, though the sources themselves scatter by 0.1 to 0.3 eV. The shifts of metal–metal bonds in GaSe and InSe had the right sign and were 33% too small, but are too few for a test. No shift at a vacancy or a hydride was checked. Sites with no such form, which can be most of them, give no value. Two sites that lead to one form count once, and a quantity is over those that have it in all its methods. The methods share their atoms, so they can agree on a difference that is only the sample's scatter."], "members": [{"member": "In:Ga:Zn = 0:2:1, cooled at 10 K/ps", "note": "Over 26 values, with a standard error of about 0.02. In 26, the form is of a sort that in HSE06 is almost never as stable as charge +1, except in Ga-rich films with no In. In 9, the form lies over another that a wider search found at its site. In 5, the form leaves a lasting rearrangement of the film. In 1, the form is shallow in r²SCAN, and may ionise in a larger cell.", "r²SCAN": -0.1}, {"member": "In:Ga:Zn = 1:2:1, cooled at 10 K/ps", "note": "Over 28 values, with a standard error of about 0.02. In 28, the form is of a sort that in HSE06 is almost never as stable as charge +1, except in Ga-rich films with no In. In 7, the form leaves a lasting rearrangement of the film. In 13, the form lies over another that a wider search found at its site. In 9, the form is shallow in r²SCAN, and may ionise in a larger cell. In 1, the form relaxes to another structure in HSE06.", "r²SCAN": -0.08}, {"member": "In:Ga:Zn = 3:2:1, cooled at 10 K/ps", "note": "Over 32 values, with a standard error of about 0.02. In 22, the form is shallow in r²SCAN, and may ionise in a larger cell. In 14, the form lies over another that a wider search found at its site. In 32, the form is of a sort that in HSE06 is almost never as stable as charge +1, except in Ga-rich films with no In. In 9, the form leaves a lasting rearrangement of the film.", "r²SCAN": -0.04}]}, {"quantity": "the mean over a film of the change from the perfect film in the number of the cell's O with an initial-state shift of over +0.8 eV at charge +1", "methods_and_checks": ["Plane-wave PAW DFT in VASP 6.6.1, with the potentials In_d, Ga_d_GW, Zn, O and H, at 450 eV, in a periodic amorphous cell of about 72 metal atoms, made self-consistent at the one k-point (¼, ¼, ¼). Each run begins with a rough one in PBEsol, which in a charged cell gives a BRMIX warning, as it starts from neutral atoms. Every run is a single point at a structure that r²SCAN relaxed in our DFT code, in a cell that a learned potential had quenched. A defect's structure is a minimum from a search about one site. It needn't be the lowest there, nor its charge the stable one. The cell has one defect for about 100 O, and a uniform background cancels any charge. Its O are matched to the perfect film's by the least movement, which also names any vacant site, and a distance from the defect is from the nearest of that site and its H. r²SCAN and LAK are meta-GGAs, and HSE06 is a screened hybrid. A shift is a core electron's binding energy, as XPS sees it, less its element's mean in the perfect cell. An initial-state shift has no hole, and is that of the depth of r²SCAN's 1s level, for the metals too. A shift with the hole comes from the cost in total energy of taking an electron from one atom's O 1s, In 3d, Ga 2p or Zn 2p shell and out of the cell, while the valence electrons relax, without spin, and the atoms and the other core electrons are held. That cost less the 1s level's depth is set against its mean over eight O, or two atoms of that metal, drawn at random from the perfect cell, and the difference is added to the initial-state shift. A defect's cell is aligned with the perfect one on the levels of the half of the atoms that lie furthest from the defect. The atoms described are any hydroxyl's O, the nearest metal to any H on metal and, where electrons are trapped, the nearby metal or pair of metals whose spheres gain most s electrons in r²SCAN. Beside an H, those must also match the metals that hold the electrons in our DFT code. If that leaves no O or no metal, the most changed one is added, which is that within 4 Å whose 1s level the defect moves most, up or down. In, Ga and Zn count as bonded to O within 2.65, 2.35 and 2.5 Å, and to H within 2.45, 2.2 and 2.25, and H to O within 1.3. An initial-state shift can have the wrong sign beside a defect: in our first 450 or so defects, r²SCAN's hole added 0.4 to 1.0 eV at a hydroxyl, and took 0.3 to 1.0 eV from a metal with trapped electrons, 0.2 ± 0.1 from a hydride's metal and 0.1 ± 0.2 from an O beside a vacancy. Beside a charged defect that was alone, with no free carriers, the shifts would be roughly 0.2 eV higher for each positive charge and lower for each negative one, which can be 100% of them, and that isn't added. The few drawn atoms leave the zero of the shifts with a hole unsure by about 0.04 eV, or 8% of a shift of 0.5 eV. In five defects' cells, a cutoff of 600 eV or four k-points moved r²SCAN's shifts by at most 0.01 eV, or 2% of their mean size. Between gases, such shifts were within about 5% of those of PySCF with all electrons, though each metal had only two or three gases. No larger cell was tried, and no second code has repeated a film. Against hydroxyls' measured O 1s shifts in eight crystalline hydroxides and oxyhydroxides, r²SCAN's were 14% (0.16 eV) off on average, mostly too small, which passes our bar of 25%. LAK's and HSE06's were 12% off. In amorphous InGaZnO₄, ZnGa₂O₄ and ZnAl₂O₄, seven separations of O 1s from a metal's line, less the same in that metal's own oxide, were 92% (0.23 eV) off in r²SCAN, which misses that bar, though the sources themselves scatter by 0.1 to 0.3 eV. The shifts of metal–metal bonds in GaSe and InSe had the right sign and were 33% too small, but are too few for a test. No shift at a vacancy or a hydride was checked. Sites with no such form, which can be most of them, give no value. Two sites that lead to one form count once, and a quantity is over those that have it in all its methods. The methods share their atoms, so they can agree on a difference that is only the sample's scatter."], "members": [{"member": "In:Ga:Zn = 0:2:1, cooled at 10 K/ps", "note": "Over 25 values, with a standard error of about 0.36. In 5, the form leaves a lasting rearrangement of the film. In 1, the form lies over another that a wider search found at its site.", "r²SCAN": 0.24}, {"member": "In:Ga:Zn = 1:2:1, cooled at 10 K/ps", "note": "Over 24 values, with a standard error of about 0.34. In 7, the form leaves a lasting rearrangement of the film. In 2, the form lies over another that a wider search found at its site.", "r²SCAN": 0.54}, {"member": "In:Ga:Zn = 3:2:1, cooled at 10 K/ps", "note": "Over 25 values, with a standard error of about 0.19. In 5, the form leaves a lasting rearrangement of the film. In 2, the form lies over another that a wider search found at its site.", "r²SCAN": 0.6}]}, {"quantity": "the mean over a film of the change from the perfect film in the number of the cell's O with an initial-state shift of over +0.8 eV at charge −1 (with two electrons trapped on metals)", "methods_and_checks": ["Plane-wave PAW DFT in VASP 6.6.1, with the potentials In_d, Ga_d_GW, Zn, O and H, at 450 eV, in a periodic amorphous cell of about 72 metal atoms, made self-consistent at the one k-point (¼, ¼, ¼). Each run begins with a rough one in PBEsol, which in a charged cell gives a BRMIX warning, as it starts from neutral atoms. Every run is a single point at a structure that r²SCAN relaxed in our DFT code, in a cell that a learned potential had quenched. A defect's structure is a minimum from a search about one site. It needn't be the lowest there, nor its charge the stable one. The cell has one defect for about 100 O, and a uniform background cancels any charge. Its O are matched to the perfect film's by the least movement, which also names any vacant site, and a distance from the defect is from the nearest of that site and its H. r²SCAN and LAK are meta-GGAs, and HSE06 is a screened hybrid. A shift is a core electron's binding energy, as XPS sees it, less its element's mean in the perfect cell. An initial-state shift has no hole, and is that of the depth of r²SCAN's 1s level, for the metals too. A shift with the hole comes from the cost in total energy of taking an electron from one atom's O 1s, In 3d, Ga 2p or Zn 2p shell and out of the cell, while the valence electrons relax, without spin, and the atoms and the other core electrons are held. That cost less the 1s level's depth is set against its mean over eight O, or two atoms of that metal, drawn at random from the perfect cell, and the difference is added to the initial-state shift. A defect's cell is aligned with the perfect one on the levels of the half of the atoms that lie furthest from the defect. The atoms described are any hydroxyl's O, the nearest metal to any H on metal and, where electrons are trapped, the nearby metal or pair of metals whose spheres gain most s electrons in r²SCAN. Beside an H, those must also match the metals that hold the electrons in our DFT code. If that leaves no O or no metal, the most changed one is added, which is that within 4 Å whose 1s level the defect moves most, up or down. In, Ga and Zn count as bonded to O within 2.65, 2.35 and 2.5 Å, and to H within 2.45, 2.2 and 2.25, and H to O within 1.3. An initial-state shift can have the wrong sign beside a defect: in our first 450 or so defects, r²SCAN's hole added 0.4 to 1.0 eV at a hydroxyl, and took 0.3 to 1.0 eV from a metal with trapped electrons, 0.2 ± 0.1 from a hydride's metal and 0.1 ± 0.2 from an O beside a vacancy. Beside a charged defect that was alone, with no free carriers, the shifts would be roughly 0.2 eV higher for each positive charge and lower for each negative one, which can be 100% of them, and that isn't added. The few drawn atoms leave the zero of the shifts with a hole unsure by about 0.04 eV, or 8% of a shift of 0.5 eV. In five defects' cells, a cutoff of 600 eV or four k-points moved r²SCAN's shifts by at most 0.01 eV, or 2% of their mean size. Between gases, such shifts were within about 5% of those of PySCF with all electrons, though each metal had only two or three gases. No larger cell was tried, and no second code has repeated a film. Against hydroxyls' measured O 1s shifts in eight crystalline hydroxides and oxyhydroxides, r²SCAN's were 14% (0.16 eV) off on average, mostly too small, which passes our bar of 25%. LAK's and HSE06's were 12% off. In amorphous InGaZnO₄, ZnGa₂O₄ and ZnAl₂O₄, seven separations of O 1s from a metal's line, less the same in that metal's own oxide, were 92% (0.23 eV) off in r²SCAN, which misses that bar, though the sources themselves scatter by 0.1 to 0.3 eV. The shifts of metal–metal bonds in GaSe and InSe had the right sign and were 33% too small, but are too few for a test. No shift at a vacancy or a hydride was checked. Sites with no such form, which can be most of them, give no value. Two sites that lead to one form count once, and a quantity is over those that have it in all its methods. The methods share their atoms, so they can agree on a difference that is only the sample's scatter."], "members": [{"member": "In:Ga:Zn = 0:2:1, cooled at 10 K/ps", "note": "Over 26 values, with a standard error of about 0.25. In 26, the form is of a sort that in HSE06 is almost never as stable as charge +1, except in Ga-rich films with no In. In 9, the form lies over another that a wider search found at its site. In 5, the form leaves a lasting rearrangement of the film. In 1, the form is shallow in r²SCAN, and may ionise in a larger cell.", "r²SCAN": -0.88}, {"member": "In:Ga:Zn = 1:2:1, cooled at 10 K/ps", "note": "Over 28 values, with a standard error of about 0.22. In 28, the form is of a sort that in HSE06 is almost never as stable as charge +1, except in Ga-rich films with no In. In 7, the form leaves a lasting rearrangement of the film. In 13, the form lies over another that a wider search found at its site. In 9, the form is shallow in r²SCAN, and may ionise in a larger cell. In 1, the form relaxes to another structure in HSE06.", "r²SCAN": -0.14}, {"member": "In:Ga:Zn = 3:2:1, cooled at 10 K/ps", "note": "Over 32 values, with a standard error of about 0.12. In 22, the form is shallow in r²SCAN, and may ionise in a larger cell. In 14, the form lies over another that a wider search found at its site. In 32, the form is of a sort that in HSE06 is almost never as stable as charge +1, except in Ga-rich films with no In. In 9, the form leaves a lasting rearrangement of the film.", "r²SCAN": 0.06}]}, {"quantity": "the mean over a film of the In 3d shift of a metal with a share of the trapped electrons at charge −1 (with two electrons trapped on metals), with the hole, in eV", "methods_and_checks": ["Plane-wave PAW DFT in VASP 6.6.1, with the potentials In_d, Ga_d_GW, Zn, O and H, at 450 eV, in a periodic amorphous cell of about 72 metal atoms, made self-consistent at the one k-point (¼, ¼, ¼). Each run begins with a rough one in PBEsol, which in a charged cell gives a BRMIX warning, as it starts from neutral atoms. Every run is a single point at a structure that r²SCAN relaxed in our DFT code, in a cell that a learned potential had quenched. A defect's structure is a minimum from a search about one site. It needn't be the lowest there, nor its charge the stable one. The cell has one defect for about 100 O, and a uniform background cancels any charge. Its O are matched to the perfect film's by the least movement, which also names any vacant site, and a distance from the defect is from the nearest of that site and its H. r²SCAN and LAK are meta-GGAs, and HSE06 is a screened hybrid. A shift is a core electron's binding energy, as XPS sees it, less its element's mean in the perfect cell. An initial-state shift has no hole, and is that of the depth of r²SCAN's 1s level, for the metals too. A shift with the hole comes from the cost in total energy of taking an electron from one atom's O 1s, In 3d, Ga 2p or Zn 2p shell and out of the cell, while the valence electrons relax, without spin, and the atoms and the other core electrons are held. That cost less the 1s level's depth is set against its mean over eight O, or two atoms of that metal, drawn at random from the perfect cell, and the difference is added to the initial-state shift. A defect's cell is aligned with the perfect one on the levels of the half of the atoms that lie furthest from the defect. The atoms described are any hydroxyl's O, the nearest metal to any H on metal and, where electrons are trapped, the nearby metal or pair of metals whose spheres gain most s electrons in r²SCAN. Beside an H, those must also match the metals that hold the electrons in our DFT code. If that leaves no O or no metal, the most changed one is added, which is that within 4 Å whose 1s level the defect moves most, up or down. In, Ga and Zn count as bonded to O within 2.65, 2.35 and 2.5 Å, and to H within 2.45, 2.2 and 2.25, and H to O within 1.3. An initial-state shift can have the wrong sign beside a defect: in our first 450 or so defects, r²SCAN's hole added 0.4 to 1.0 eV at a hydroxyl, and took 0.3 to 1.0 eV from a metal with trapped electrons, 0.2 ± 0.1 from a hydride's metal and 0.1 ± 0.2 from an O beside a vacancy. Beside a charged defect that was alone, with no free carriers, the shifts would be roughly 0.2 eV higher for each positive charge and lower for each negative one, which can be 100% of them, and that isn't added. The few drawn atoms leave the zero of the shifts with a hole unsure by about 0.04 eV, or 8% of a shift of 0.5 eV. In five defects' cells, a cutoff of 600 eV or four k-points moved r²SCAN's shifts by at most 0.01 eV, or 2% of their mean size. Between gases, such shifts were within about 5% of those of PySCF with all electrons, though each metal had only two or three gases. No larger cell was tried, and no second code has repeated a film. Against hydroxyls' measured O 1s shifts in eight crystalline hydroxides and oxyhydroxides, r²SCAN's were 14% (0.16 eV) off on average, mostly too small, which passes our bar of 25%. LAK's and HSE06's were 12% off. In amorphous InGaZnO₄, ZnGa₂O₄ and ZnAl₂O₄, seven separations of O 1s from a metal's line, less the same in that metal's own oxide, were 92% (0.23 eV) off in r²SCAN, which misses that bar, though the sources themselves scatter by 0.1 to 0.3 eV. The shifts of metal–metal bonds in GaSe and InSe had the right sign and were 33% too small, but are too few for a test. No shift at a vacancy or a hydride was checked. Sites with no such form, which can be most of them, give no value. Two sites that lead to one form count once, and a quantity is over those that have it in all its methods. The methods share their atoms, so they can agree on a difference that is only the sample's scatter."], "members": [{"member": "In:Ga:Zn = 1:2:1, cooled at 10 K/ps", "note": "Over 22 values, with a standard error of about 0.06. In 22, the form is of a sort that in HSE06 is almost never as stable as charge +1, except in Ga-rich films with no In. In 6, the form leaves a lasting rearrangement of the film. In 12, the form lies over another that a wider search found at its site. In 6, the form is shallow in r²SCAN, and may ionise in a larger cell. In 1, the form relaxes to another structure in HSE06.", "r²SCAN": -0.5, "LAK": -0.51, "HSE06": -0.56}, {"member": "In:Ga:Zn = 3:2:1, cooled at 10 K/ps", "note": "Over 39 values, with a standard error of about 0.05. In 28, the form is shallow in r²SCAN, and may ionise in a larger cell. In 18, the form lies over another that a wider search found at its site. In 39, the form is of a sort that in HSE06 is almost never as stable as charge +1, except in Ga-rich films with no In. In 10, the form leaves a lasting rearrangement of the film.", "r²SCAN": -0.43, "LAK": -0.45, "HSE06": -0.49}], "agreement": {"margin": 0.08, "all methods": {"on_each_member's_sign": {"agree": 2, "disagree": 0}, "on_each_pair's_order": {"agree": 0, "disagree": 0, "too_close_to_tell": 1}}, "LAK against r²SCAN": {"on_each_member's_sign": {"agree": 2, "disagree": 0}, "on_each_pair's_order": {"agree": 0, "disagree": 0, "too_close_to_tell": 1}, "mean_difference": -0.015, "mean_absolute_difference_as_percent_of_the_mean_size": 3.2, "mean_absolute_difference_in_changes_between_members_as_percent_of_their_mean_size": null}, "HSE06 against r²SCAN": {"on_each_member's_sign": {"agree": 2, "disagree": 0}, "on_each_pair's_order": {"agree": 0, "disagree": 0, "too_close_to_tell": 1}, "mean_difference": -0.06, "mean_absolute_difference_as_percent_of_the_mean_size": 12.9, "mean_absolute_difference_in_changes_between_members_as_percent_of_their_mean_size": null}}}, {"quantity": "the mean over a film of the In 3d shift of the nearest metal to an H on metal at charge −1 (with two electrons trapped on metals), with the hole, in eV", "methods_and_checks": ["Plane-wave PAW DFT in VASP 6.6.1, with the potentials In_d, Ga_d_GW, Zn, O and H, at 450 eV, in a periodic amorphous cell of about 72 metal atoms, made self-consistent at the one k-point (¼, ¼, ¼). Each run begins with a rough one in PBEsol, which in a charged cell gives a BRMIX warning, as it starts from neutral atoms. Every run is a single point at a structure that r²SCAN relaxed in our DFT code, in a cell that a learned potential had quenched. A defect's structure is a minimum from a search about one site. It needn't be the lowest there, nor its charge the stable one. The cell has one defect for about 100 O, and a uniform background cancels any charge. Its O are matched to the perfect film's by the least movement, which also names any vacant site, and a distance from the defect is from the nearest of that site and its H. r²SCAN and LAK are meta-GGAs, and HSE06 is a screened hybrid. A shift is a core electron's binding energy, as XPS sees it, less its element's mean in the perfect cell. An initial-state shift has no hole, and is that of the depth of r²SCAN's 1s level, for the metals too. A shift with the hole comes from the cost in total energy of taking an electron from one atom's O 1s, In 3d, Ga 2p or Zn 2p shell and out of the cell, while the valence electrons relax, without spin, and the atoms and the other core electrons are held. That cost less the 1s level's depth is set against its mean over eight O, or two atoms of that metal, drawn at random from the perfect cell, and the difference is added to the initial-state shift. A defect's cell is aligned with the perfect one on the levels of the half of the atoms that lie furthest from the defect. The atoms described are any hydroxyl's O, the nearest metal to any H on metal and, where electrons are trapped, the nearby metal or pair of metals whose spheres gain most s electrons in r²SCAN. Beside an H, those must also match the metals that hold the electrons in our DFT code. If that leaves no O or no metal, the most changed one is added, which is that within 4 Å whose 1s level the defect moves most, up or down. In, Ga and Zn count as bonded to O within 2.65, 2.35 and 2.5 Å, and to H within 2.45, 2.2 and 2.25, and H to O within 1.3. An initial-state shift can have the wrong sign beside a defect: in our first 450 or so defects, r²SCAN's hole added 0.4 to 1.0 eV at a hydroxyl, and took 0.3 to 1.0 eV from a metal with trapped electrons, 0.2 ± 0.1 from a hydride's metal and 0.1 ± 0.2 from an O beside a vacancy. Beside a charged defect that was alone, with no free carriers, the shifts would be roughly 0.2 eV higher for each positive charge and lower for each negative one, which can be 100% of them, and that isn't added. The few drawn atoms leave the zero of the shifts with a hole unsure by about 0.04 eV, or 8% of a shift of 0.5 eV. In five defects' cells, a cutoff of 600 eV or four k-points moved r²SCAN's shifts by at most 0.01 eV, or 2% of their mean size. Between gases, such shifts were within about 5% of those of PySCF with all electrons, though each metal had only two or three gases. No larger cell was tried, and no second code has repeated a film. Against hydroxyls' measured O 1s shifts in eight crystalline hydroxides and oxyhydroxides, r²SCAN's were 14% (0.16 eV) off on average, mostly too small, which passes our bar of 25%. LAK's and HSE06's were 12% off. In amorphous InGaZnO₄, ZnGa₂O₄ and ZnAl₂O₄, seven separations of O 1s from a metal's line, less the same in that metal's own oxide, were 92% (0.23 eV) off in r²SCAN, which misses that bar, though the sources themselves scatter by 0.1 to 0.3 eV. The shifts of metal–metal bonds in GaSe and InSe had the right sign and were 33% too small, but are too few for a test. No shift at a vacancy or a hydride was checked. Sites with no such form, which can be most of them, give no value. Two sites that lead to one form count once, and a quantity is over those that have it in all its methods. The methods share their atoms, so they can agree on a difference that is only the sample's scatter."], "members": [{"member": "In:Ga:Zn = 1:2:1, cooled at 10 K/ps", "note": "Over 4 values, with a standard error of about 0.05. In 2, the form lies over another that a wider search found at its site. In 4, the form is of a sort that in HSE06 is almost never as stable as charge +1, except in Ga-rich films with no In. In 1, the form is shallow in r²SCAN, and may ionise in a larger cell.", "r²SCAN": -0.01, "LAK": -0.02, "HSE06": -0.03}, {"member": "In:Ga:Zn = 3:2:1, cooled at 10 K/ps", "note": "Over 12 values, with a standard error of about 0.07. In 8, the form is shallow in r²SCAN, and may ionise in a larger cell. In 5, the form lies over another that a wider search found at its site. In 12, the form is of a sort that in HSE06 is almost never as stable as charge +1, except in Ga-rich films with no In. In 4, the form leaves a lasting rearrangement of the film.", "r²SCAN": -0.12, "LAK": -0.14, "HSE06": -0.15}], "agreement": {"margin": 0.1, "all methods": {"on_each_member's_sign": {"agree": 1, "disagree": 0, "too_close_to_tell": 1}, "on_each_pair's_order": {"agree": 1, "disagree": 0}}, "LAK against r²SCAN": {"on_each_member's_sign": {"agree": 1, "disagree": 0, "too_close_to_tell": 1}, "on_each_pair's_order": {"agree": 1, "disagree": 0}, "mean_difference": -0.015, "mean_absolute_difference_as_percent_of_the_mean_size": null, "mean_absolute_difference_in_changes_between_members_as_percent_of_their_mean_size": 9.1}, "HSE06 against r²SCAN": {"on_each_member's_sign": {"agree": 1, "disagree": 0, "too_close_to_tell": 1}, "on_each_pair's_order": {"agree": 1, "disagree": 0}, "mean_difference": -0.025, "mean_absolute_difference_as_percent_of_the_mean_size": null, "mean_absolute_difference_in_changes_between_members_as_percent_of_their_mean_size": 9.1}}}, {"quantity": "the mean over a film of the Zn 2p shift of the nearest metal to an H on metal at charge −1 (with two electrons trapped on metals), with the hole, in eV", "methods_and_checks": ["Plane-wave PAW DFT in VASP 6.6.1, with the potentials In_d, Ga_d_GW, Zn, O and H, at 450 eV, in a periodic amorphous cell of about 72 metal atoms, made self-consistent at the one k-point (¼, ¼, ¼). Each run begins with a rough one in PBEsol, which in a charged cell gives a BRMIX warning, as it starts from neutral atoms. Every run is a single point at a structure that r²SCAN relaxed in our DFT code, in a cell that a learned potential had quenched. A defect's structure is a minimum from a search about one site. It needn't be the lowest there, nor its charge the stable one. The cell has one defect for about 100 O, and a uniform background cancels any charge. Its O are matched to the perfect film's by the least movement, which also names any vacant site, and a distance from the defect is from the nearest of that site and its H. r²SCAN and LAK are meta-GGAs, and HSE06 is a screened hybrid. A shift is a core electron's binding energy, as XPS sees it, less its element's mean in the perfect cell. An initial-state shift has no hole, and is that of the depth of r²SCAN's 1s level, for the metals too. A shift with the hole comes from the cost in total energy of taking an electron from one atom's O 1s, In 3d, Ga 2p or Zn 2p shell and out of the cell, while the valence electrons relax, without spin, and the atoms and the other core electrons are held. That cost less the 1s level's depth is set against its mean over eight O, or two atoms of that metal, drawn at random from the perfect cell, and the difference is added to the initial-state shift. A defect's cell is aligned with the perfect one on the levels of the half of the atoms that lie furthest from the defect. The atoms described are any hydroxyl's O, the nearest metal to any H on metal and, where electrons are trapped, the nearby metal or pair of metals whose spheres gain most s electrons in r²SCAN. Beside an H, those must also match the metals that hold the electrons in our DFT code. If that leaves no O or no metal, the most changed one is added, which is that within 4 Å whose 1s level the defect moves most, up or down. In, Ga and Zn count as bonded to O within 2.65, 2.35 and 2.5 Å, and to H within 2.45, 2.2 and 2.25, and H to O within 1.3. An initial-state shift can have the wrong sign beside a defect: in our first 450 or so defects, r²SCAN's hole added 0.4 to 1.0 eV at a hydroxyl, and took 0.3 to 1.0 eV from a metal with trapped electrons, 0.2 ± 0.1 from a hydride's metal and 0.1 ± 0.2 from an O beside a vacancy. Beside a charged defect that was alone, with no free carriers, the shifts would be roughly 0.2 eV higher for each positive charge and lower for each negative one, which can be 100% of them, and that isn't added. The few drawn atoms leave the zero of the shifts with a hole unsure by about 0.04 eV, or 8% of a shift of 0.5 eV. In five defects' cells, a cutoff of 600 eV or four k-points moved r²SCAN's shifts by at most 0.01 eV, or 2% of their mean size. Between gases, such shifts were within about 5% of those of PySCF with all electrons, though each metal had only two or three gases. No larger cell was tried, and no second code has repeated a film. Against hydroxyls' measured O 1s shifts in eight crystalline hydroxides and oxyhydroxides, r²SCAN's were 14% (0.16 eV) off on average, mostly too small, which passes our bar of 25%. LAK's and HSE06's were 12% off. In amorphous InGaZnO₄, ZnGa₂O₄ and ZnAl₂O₄, seven separations of O 1s from a metal's line, less the same in that metal's own oxide, were 92% (0.23 eV) off in r²SCAN, which misses that bar, though the sources themselves scatter by 0.1 to 0.3 eV. The shifts of metal–metal bonds in GaSe and InSe had the right sign and were 33% too small, but are too few for a test. No shift at a vacancy or a hydride was checked. Sites with no such form, which can be most of them, give no value. Two sites that lead to one form count once, and a quantity is over those that have it in all its methods. The methods share their atoms, so they can agree on a difference that is only the sample's scatter."], "members": [{"member": "In:Ga:Zn = 1:2:1, cooled at 10 K/ps", "note": "Over 9 values, with a standard error of about 0.08. In 4, the form lies over another that a wider search found at its site. In 9, the form is of a sort that in HSE06 is almost never as stable as charge +1, except in Ga-rich films with no In. In 1, the form leaves a lasting rearrangement of the film. In 3, the form is shallow in r²SCAN, and may ionise in a larger cell.", "r²SCAN": 0.11, "LAK": 0.1, "HSE06": 0.1}, {"member": "In:Ga:Zn = 3:2:1, cooled at 10 K/ps", "note": "Over 4 values, with a standard error of about 0.18. In 4, the form is of a sort that in HSE06 is almost never as stable as charge +1, except in Ga-rich films with no In. In 3, the form is shallow in r²SCAN, and may ionise in a larger cell. In 2, the form lies over another that a wider search found at its site. In 1, the form leaves a lasting rearrangement of the film.", "r²SCAN": -0.01, "LAK": -0.04, "HSE06": -0.03}], "agreement": {"margin": 0.25, "all methods": {"on_each_member's_sign": {"agree": 0, "disagree": 0, "too_close_to_tell": 2}, "on_each_pair's_order": {"agree": 0, "disagree": 0, "too_close_to_tell": 1}}, "LAK against r²SCAN": {"on_each_member's_sign": {"agree": 0, "disagree": 0, "too_close_to_tell": 2}, "on_each_pair's_order": {"agree": 0, "disagree": 0, "too_close_to_tell": 1}, "mean_difference": -0.02, "mean_absolute_difference_as_percent_of_the_mean_size": null, "mean_absolute_difference_in_changes_between_members_as_percent_of_their_mean_size": null}, "HSE06 against r²SCAN": {"on_each_member's_sign": {"agree": 0, "disagree": 0, "too_close_to_tell": 2}, "on_each_pair's_order": {"agree": 0, "disagree": 0, "too_close_to_tell": 1}, "mean_difference": -0.015, "mean_absolute_difference_as_percent_of_the_mean_size": null, "mean_absolute_difference_in_changes_between_members_as_percent_of_their_mean_size": null}}}]}